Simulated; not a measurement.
{"formula": "Sr2AlSn2", "space_group": "Ibam", "property": "Mössbauer parameters", "of": {"nucleus": "119Sn"}, "method": {"name": "r²SCAN", "program": "dft", "known_error": "In our tests its isomer shifts missed 27 measured ones by 0.12 mm/s on average, and its splittings were typically a quarter off, and too large for tin(II)."}, "notes": ["The parameters are for atoms at rest. Velocities are for the γ ray of 23.87 keV. The splitting has the sign of eQVzz, for the excited level's tabulated quadrupole moment Q of −132 mb (Stone, IAEA, INDC(NDS)-0833, 2021).", "The isomer shift is against CaSnO₃ or SnO₂, from the density at the nucleus by a straight line that is fitted to the measured shifts of 27 sites. How well it ranks similar crystals hasn't been tested.", "Spin–orbit coupling is left out, which can move the gradients at and beside Sn. In our tests it moved some heavy elements' by next to nothing, and Bi's in Bi₂Se₃ by over half.", "Where the asymmetry is near 1, the signs and Vzz's axis say little."], "structure": {"cell": {"a": 7.096, "b": 13.927, "c": 6.74}, "sites": [["Sr", "8j", 0.199, 0.3598, 0], ["Al", "4a", 0, 0, 0.25], ["Sn", "8j", 0.2161, 0.1124, 0]], "relaxed_in": "r²SCAN", "starting_structure": "a calculated one from the Alexandria database"}, "values": {"sites": {"Sn": {"isomer_shift_mm_per_s": 2.02, "quadrupole_splitting_mm_per_s": 0.29, "Vzz_1e21_V_per_m2": -3.11, "asymmetry": 0.86, "Vzz_axis": "along b"}}}, "ground_state": {"method": "r²SCAN", "program": "dft", "energy_above_hull_meV_per_atom": 84, "magnetic_order": "none"}, "notes_on_the_results": {"notes": ["By Löwdin's projections, Sn's valence shell holds 1.34 s and 3.05 p electrons, of which the p orbital along the axis of Vzz holds 1.06 electrons, and the two across it 1.00 each on average. These counts move charge from anions to cations, so they compare only between sites with like neighbours, and to about 0.03 electron. In our tests an imbalance of under 0.2 electron followed the gradient poorly. In a few test crystals an s electron was worth about +3.6 mm/s of shift, and a p electron −0.4."]}, "run_times": {"this_property": ["r²SCAN single point with electric field gradients, 2 runs (10 atoms): 20 s (600 k-points) and 24 s (1,152 k-points) on 16 vCPUs (Intel Xeon).", "r²SCAN single point (10 atoms, 256 k-points): 77 s on 4 vCPUs (Intel Xeon).", "Together these used 17 vCPU-minutes."]}}